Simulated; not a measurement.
{"formula": "Ba3FeO5", "space_group": "Fmmm", "property": "magnetic moments under pressure", "method": {"name": "r²SCAN+U (U = 2.5 eV on Fe), from cells of slightly less and more volume with the shape and atoms relaxed, at 0 K", "program": "dft", "known_error": "In our tests of r²SCAN on three strongly magnetic metals, the net moment's fall with pressure was within 12% of the measured one in two of them, but three times too small in YFe₂, and in 29 crystals whose d ln m/d ln V was 1 or more, another meta-GGA found no magnetic order in half, and typically differed by a factor of two in the rest."}, "notes": ["The remaining notes are on the crystal's structure and ground state.", "Another structure of this formula, one from our own calculations in space group I422, lies 19 meV per atom below the crystal.", "r²SCAN+U can choose the wrong magnetic order, or give one to a crystal that really has none.", "With a U, an order of the d orbitals can distort a crystal far more than it really does."], "caution": "Some of these results are doubtful; see the notes after them.", "values": {"log_moment_slope_with_log_volume": -0.06, "hydrostatic_bulk_modulus_GPa": 77.0}, "structure": {"cell": {"a": 10.134, "b": 10.386, "c": 11.83}, "sites": [["Ba", "8f", 0.25, 0.25, 0.25], ["Ba", "8g", 0.1745, 0, 0], ["Ba", "8h", 0, 0.3221, 0], ["Fe", "8i", 0, 0, 0.2507], ["O", "8e", 0.25, 0.25, 0], ["O", "16m", 0, 0.1368, 0.1526], ["O", "16n", 0.1351, 0, 0.3463]], "relaxed_in": "r²SCAN+U (U = 2.5 eV on Fe)", "starting_structure": "a calculated one from the Alexandria database"}, "ground_state": {"method": "r²SCAN+U", "program": "dft", "energy_above_hull_meV_per_atom": 26, "magnetic_order": "ferromagnetic", "kind_of_order_is_decided_in_this_method": false}, "notes_on_the_results": {"notes": ["With 2% less and more volume (steps of 0.02 in ln V), and the shape and atoms relaxed, in the same magnetic order, the pressure changes by +1.61 and −1.47 GPa, which is a bulk modulus of 77.0 GPa. Each 1% of volume changes a by 0.40%, b by 0.38% and c by 0.21%.", "The integral of the spin density's size, which is 0.50 μB per atom, changes by +0.14% when squeezed and by −0.12% when stretched, so d ln m/d ln V is −0.06. The net moment doesn't change.", "A small strain leads to a lower energy, so the structure may be unstable, and these results are for it with its symmetry kept.", "The remaining notes are on the crystal's structure and ground state.", "The crystal's relaxation began in space group I4/mcm with 18 atoms in the primitive cell, and didn't keep that symmetry.", "The magnetic order is undecided, since the lowest states are too close to rank with confidence.", "The crystal comes out as a metal with its U, which suits insulators: a U favours moments, and an order of charges or orbitals that would open a gap can be missed."]}, "run_times": {"this_property": ["r²SCAN+U relaxation in a fixed cell, 6 runs (18 atoms, 7×7×7 k-mesh, spin-polarised): from 47 s (4 steps) to 3.0 min (6 steps) on 16 vCPUs, summing to 8.8 min."]}}